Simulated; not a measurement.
{"formula": "Zr4NiSi", "space_group": "P4/mcc", "property": "a calculation that gave no result", "of": {"calculation": "magnetocrystalline anisotropy", "settings": {"functional": "r2SCAN", "self-consistent": false}}, "method": {"name": "magnetocrystalline anisotropy, for the crystal as relaxed in r²SCAN", "program": "dft"}, "caution": "The crystal's structure or ground state is in some doubt; see the notes after the results.", "structure": {"cell": {"a": 6.571, "c": 5.274}, "sites": [["Zr", "8m", 0.1565, 0.3363, 0], ["Ni", "2a", 0, 0, 0.25], ["Si", "2c", 0.5, 0.5, 0.25]], "relaxed_in": "r²SCAN", "starting_structure": "a calculated one from the Alexandria database"}, "ground_state": {"method": "r²SCAN", "program": "dft", "energy_above_hull_meV_per_atom": 40, "magnetic_order": "antiferromagnetic", "kind_of_order_is_decided_in_this_method": false}, "notes_on_the_results": {"notes": ["The anisotropy is not settled, since the spins' response to spin–orbit coupling could not be solved.", "The remaining notes are on the crystal's structure and ground state.", "The magnetic order is undecided, since the lowest states are too close to rank with confidence. Only some starts reach its moments, and DFT often gives such a metal moments that the real one lacks, so this one's may not be real."]}, "run_times": {"this_calculation": ["r²SCAN single point with force-theorem magnetic anisotropy, stopped by an error (24 atoms, 108 k-points, spin-polarised): 56 s on 16 vCPUs (AMD EPYC)."]}}